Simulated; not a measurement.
{"formula": "K3NpBr6", "space_group": "P2_1/c", "property": "relaxed structure and formation energy", "method": {"name": "r²SCAN+rVV10", "program": "dft", "known_error": "On compounds of Pa to Cm in our tests, with or without rVV10, it missed over 50 measured formation enthalpies by 0.07 to 0.08 eV per atom and 147 volumes by 2.2% on average."}, "notes": ["A learned potential took the relaxation's first steps, and DFT finished it. No distortion of lower symmetry was looked for, except any that an order of spins or orbitals brings, so the crystal may be unstable against one.", "The values with spin–orbit coupling rest on a further run, with no atom moved and the spins started along c. All the others leave it out. With Pa to Cm we haven't tested the coupling's effect on the formation energy against measurement, and it can differ much between functionals and between programs.", "The hull is built from a list of measured and predicted phases of these elements, in the same method. Most of those were relaxed by a learned potential and then loosely by DFT, which in a few left the potential's cell as it was.", "In our tests the cohesive energies of Th to Cm missed by up to 1 eV per atom.", "A label such as K1 counts that element's sites, in the structure's order.", "The formation energy is relative to bcc K, α-Np and solid Br₂.", "Our list of phases has no other structure of this formula, so none was compared.", "A partly filled 5f shell has several states in r²SCAN, and a calculation can end in one that is up to 0.1 eV per atom above the lowest, with another gap and another ranking of the magnetic orders.", "The moments on neptunium are the spins alone, without the orbital moment, which opposes the spin and is usually as large or larger. The real moments on neptunium, and their order, may be quite different, or they may vanish.", "Neptunium has no stable isotope, so this crystal is radioactive.", "With spin–orbit coupling a gap in r²SCAN+rVV10 is usually too narrow, so it needn't be nearer the real one than the gap without.", "r²SCAN+rVV10 can choose the wrong magnetic order, or give one to a crystal that really has none."], "caution": "Some of these results are doubtful; see the notes after them.", "values": {"formation_energy_eV_per_atom": -1.962, "energy_above_hull_meV_per_atom": 39, "cohesive_energy_eV_per_atom": 3.62, "band_gap_eV": 1.92, "gap_is_direct": false, "least_direct_gap_eV": 1.93, "density_g_per_cm3": 3.89, "volume_Å3_per_atom": 35.63, "magnetic_order": "ferromagnetic", "kind_of_order_is_decided_in_this_method": false, "net_moment_μB_per_formula_unit": 4.0, "formation_energy_with_spin_orbit_eV_per_atom": -1.936, "band_gap_with_spin_orbit_eV": 1.76, "dimensions_of_bonding": 3, "is_polar": false, "nearest_neighbours_Å": {"Np–Br": 2.89, "K–Br": 3.18}, "neighbours": {"K1": "6 Br (2 at 3.18, 2 at 3.19 and 2 at 3.21 Å) [KBr₆ octahedron, angles 84 to 96°]", "K2": "8 Br at 3.25 to 4.11 Å [1 more Br at 4.78 Å]", "Np": "6 Br (4 at 2.89 and 2 at 2.90 Å) [NpBr₆ octahedron]", "Br1": "1 Np at 2.89 Å and 4 K at 3.18 to 3.86 Å", "Br2": "1 Np at 2.90 Å and 4 K (3 at 3.21 to 3.48 and 1 at 4.11 Å)", "Br3": "1 Np at 2.89 Å and 3 K (1 at 3.19 and 2 at 3.25 Å)"}, "lowest_mixture_of_other_formulas": [{"formula": "K2NpBr5", "space_group": "Pnma", "share_of_atoms": 0.8, "formation_energy_eV_per_atom": -2.006, "structure_is_by_analogy": true}, {"formula": "KBr", "space_group": "Fm-3m", "share_of_atoms": 0.2, "formation_energy_eV_per_atom": -1.979, "structure_is_from": "the Materials Project"}], "energy_above_that_mixture_meV_per_atom": 39}, "structure": {"cell": {"a": 7.565, "b": 8.465, "c": 13.219, "beta": 122.67}, "sites": [["K", "2a", 0, 0, 0], ["K", "4e", 0.2061, 0.0946, 0.7463], ["Np", "2d", 0.5, 0, 0.5], ["Br", "4e", 0.1247, 0.1734, 0.4361], ["Br", "4e", 0.2687, 0.705, 0.4254], ["Br", "4e", 0.4079, 0.0613, 0.261]], "relaxed_in": "r²SCAN+rVV10", "before_relaxation": {"source": "a calculated one from the Alexandria database", "space_group": "P2_1/c", "cell": {"a": 7.906, "b": 8.505, "c": 13.921, "beta": 124.27}, "sites": [["K", "2a", 0, 0, 0], ["K", "4e", 0.2167, 0.0811, 0.7489], ["Np", "2d", 0.5, 0, 0.5], ["Br", "4e", 0.1404, 0.1819, 0.433], ["Br", "4e", 0.2584, 0.7132, 0.4262], ["Br", "4e", 0.4048, 0.0588, 0.2687]]}}, "notes_on_the_results": {"notes": ["The magnetic order is undecided, since the lowest states are too close to rank with confidence. The spins lie 7.6 Å or more apart and hardly couple, so they would be paramagnetic at all but the lowest temperatures.", "The band gap is indirect, from Γ to the zone-boundary point k = (0.5, 0, 0). Both edges of the gap belong to the majority spin. The least direct gap within one spin lies at the zone-boundary point k = (0.5, 0, 0). r²SCAN puts the filled 5f levels of neptunium too high and the empty ones too low, so the real gap may be much wider than r²SCAN's, as it was by 1.5 to 2 eV in our tests of three dioxides. Here k is in the reciprocal axes of the conventional cell."]}, "run_times": {"relaxation_and_ground_state": ["The learned potential PET-OMat, first guess at the structure, which DFT may not use (20 atoms): 6 s on 4 vCPUs (AMD EPYC).", "r²SCAN+rVV10 single point, 10 runs (spin-polarised): from 20 s (20 atoms, 18 k-points, light settings) to 3.4 min (20 atoms, 18 k-points) on 16 vCPUs, summing to 12 min.", "r²SCAN+rVV10 relaxation, 3 runs (20 atoms, spin-polarised): from 5.2 min (64 k-points, 2 steps) to 10 min (18 k-points, 14 steps) on 16 vCPUs (Intel Xeon), summing to 22 min.", "r²SCAN+rVV10 relaxation (40 atoms, 32 k-points, spin-polarised, 2 steps): 24 min on 32 vCPUs (Intel Xeon).", "r²SCAN+rVV10 relaxation, with its SCF unconverged (40 atoms, 32 k-points, spin-polarised): 11 min on 16 vCPUs (Intel Xeon).", "r²SCAN+rVV10 single point with band energies, 3 runs (20 atoms, spin-polarised): from 3.1 min (12 k-points, bands at 16 k-points) to 5.2 min (64 k-points, bands at 28 k-points) on 16 vCPUs, summing to 13 min.", "r²SCAN+rVV10+SOC single point with band energies, 2 runs (20 atoms, 12 k-points): 4.9 min (bands at 16 k-points) and 42 min (with a search for the band edges over many further k-points) on 16 vCPUs.", "Together these used 41 vCPU-hours."]}}